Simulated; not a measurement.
{"formula": "Ca2IrH5", "space_group": "I4mm", "property": "spin–orbit splittings at the band edges", "method": {"name": "r²SCAN with spin–orbit coupling", "program": "dft", "known_error": "In our tests on 11 semiconductors with no atom heavier than tellurium, r²SCAN's split-off energies were typically 5% under the measured ones (in Carrier and Wei, arXiv:cond-mat/0403409), while its gaps are usually too narrow, and its spin splittings have had only one test against measurement (Sakano et al., arXiv:1205.3005)."}, "notes": ["The bands, and so the gap, were made self-consistent with spin–orbit coupling, with no atom moved.", "Coordinates of k are in the reciprocal axes of the conventional cell."], "values": {"r²SCAN_gap_without_the_coupling_eV": 1.04, "r²SCAN_gap_with_the_coupling_eV": 1.04, "valence_top_at": "near k = (0.52, 0.48, 0)", "conduction_bottom_at": "zone-boundary point k = (0.5, 0.5, 0)", "valence_spin_splitting_meV": 35, "valence_spin_splitting_coefficient_α_eV_Å": 0.48, "conduction_spin_splitting_meV": 0, "conduction_spin_splitting_coefficient_α_eV_Å": 0.13}, "structure": {"cell": {"a": 5.029, "c": 7.429}, "sites": [["Ca", "4b", 0, 0.5, 0], ["Ir", "2a", 0, 0, 0.2455], ["H", "2a", 0, 0, 0.0102], ["H", "8c", 0.2349, 0.2349, 0.2563]], "relaxed_in": "r²SCAN", "starting_structure": "a calculated one, made by putting other elements into a structure from the Materials Project or the Crystallography Open Database and relaxing it with the learned potential PET-OMat"}, "ground_state": {"method": "r²SCAN", "program": "dft", "energy_above_hull_meV_per_atom": 0, "magnetic_order": "none"}, "notes_on_the_results": {"notes": ["Without the coupling, neither edge is a threefold level that lies clear of the other bands, so no split-off energy is given.", "Spins at the valence edge: the band's two branches lie 35 meV apart. The edge lies 0.037 Å⁻¹ from the zone-boundary point k = (0.5, 0.5, 0), where time reversal makes them meet, and 10 meV higher than the band there. Near that point they part by 2αk, with a linear coefficient α of 0.48 eV Å along [1 −1 0], 0.08 along [1 1 0], and next to nothing at right angles to both. The spins keep mostly to one axis, along [1 1 0]. Their component along it makes up 97% of their squared length, with each direction of k weighted by its splitting squared. The points that are equivalent to it, or nearly, have other axes, and over them all the share is 50%. Rashba's pattern makes up 33% of the spins' squared length, with the same weights.", "Spins at the conduction edge: the band's two branches lie within 1 meV of each other. Near the zone-boundary point k = (0.5, 0.5, 0) they part by 2αk, with a linear coefficient α of 0.13 eV Å along [1 1 0], 0.09 along [1 −1 0], and next to nothing at right angles to both. The spins turn the opposite way to k as k goes round the point, in Dresselhaus's pattern. Their component along any one axis makes up at most 69% of their squared length, with each direction of k weighted by its splitting squared. The points that are equivalent to it, or nearly, have other axes, and over them all the share is 50%. Rashba's pattern makes up 4% of the spins' squared length, with the same weights.", "The remaining notes are on the crystal's structure and ground state.", "At its size, the gap in r²SCAN is typically 20 to 40% too narrow, by our tests, and can be under half the real one."]}, "run_times": {"this_property": ["r²SCAN+SOC single point with band energies (8 atoms, 5×5×5 k-mesh, with a search for the band edges over many further k-points): 12 s on 16 vCPUs (Intel Xeon)."]}}